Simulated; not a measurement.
{"material": "amorphous SiO₂/largely crystalline HfO₂ with an oxide layer of 75% Y and 25% La", "family": "dipole layers between amorphous silica and largely crystalline hafnia", "design": {"dopant": "Y", "codopant": "La", "share": 25}, "added_cations_1e14_per_cm2": {"La": 1.81, "Y": 5.44}, "method": "Learned potentials made this structure. NEP89 quenched the two films, and PET-MAD relaxed them, and then, with every mass set to 25 u, melted the middle of the stack at 5000 K, held it at 3200 K for 4.5 ps, cooled it to 1400 K in 9 ps and then to 100 K, and relaxed it. r²SCAN at 500 eV (PAW, Γ point, dipole correction) then relaxed it for up to 12 steps, towards 0.12 eV/Å. Atoms tagged 0 stayed where the potentials put them, and those tagged 2 moved as one body. The undoped stacks' and crystalline oxides' values were calculated beforehand in the DFT code, with the same PAW files. A threshold shift is the vacuum step of a blank, which is the same stack with a layer of HfO₂, less this stack's.", "check_against_measurements": "This method missed its check: for six elements, differences between mean shifts were 0.32 V off, where 0.25 was allowed and predicting no change gives 0.44. That supports a large change's direction, and not its size. The other quantities are unchecked. Measured with Y alone, in other stacks: −0.14 V for 0.1 nm of its oxide, and −0.22 V for 0.7 nm (Zheng et al., IEEE Transactions on Electron Devices, 2022).", "limits": "There is no silicon channel, gate metal or fixed charge, and the layer was put at the interface by hand. The potentials have no explicit long-range electrostatics. PET-MAD's energies favour large dipoles more than r²SCAN's do, so it probably exaggerates differences between layers. The slab's free faces can set its gap. The melt's height is fixed by an assumed volume for each oxide, which the added thickness mostly repeats.", "note": "This is one small glass. Its step scatters from glass to glass by 0.6 to 1.2 V, depending on the layer, so only the mean of many is a prediction. A state's shares are as the DFT code divides it among the atoms, and another division would give other shares.", "zero_of_the_shifts": "The blank only adds HfO₂ to HfO₂, which should shift nothing, yet its vacuum step lies 0.26 ± 0.05 V from that of the stack with no layer, for an unknown cause. So the zero of these shifts is unsure by about that much, and those from the blank were mostly more negative than the measured ones.", "threshold_shift_of_all_cells_V": {"mean": -0.357, "standard_error": 0.072, "cells": 128, "mean_from_the_stack_with_no_layer": -0.092}, "r2SCAN": {"vacuum_step_hafnia_less_silica_eV": -1.516, "slab_gap_eV": 4.248, "highest_filled_state_shares": {"Si": 0.0, "O": 0.95, "Hf": 0.04, "Y": 0.01, "La": 0.0}, "lowest_empty_state_shares": {"Si": 0.0, "O": 0.42, "Hf": 0.57, "Y": 0.0, "La": 0.0}, "threshold_shift_V": -0.177, "largest_force_left_eV_per_angstrom": 0.09, "dopants": {"La": {"effective_coordination_number": 4.46, "oxygen_bond_angstrom": 2.399, "share_of_its_oxygens_on_Si": 0.5, "share_of_its_oxygens_on_Hf": 0.5}, "Y": {"effective_coordination_number": 5.29, "oxygen_bond_angstrom": 2.269, "share_of_its_oxygens_on_Si": 0.41, "share_of_its_oxygens_on_Hf": 0.7}}, "Si_O_Si_bridges": 41, "oxygens_on_one_Si": 14, "O_O_bonds": 0}, "structure_from_the_learned_potentials": {"cell_angstrom": [10.5, 10.5, 29.0], "elements": "Si O O O O O Si O O O O O Si Si O Si O O O Si O O O Si O Si Si Si O O Si Si O Si Si Si O O O Si Si O Si O O Si O O O O O Si O Si O O O O Si O Si O Si O O O O O O O O O O O O O O O Hf Hf O O O O O Hf Hf Hf Hf O O O O O O O Hf O Hf Hf O Hf O Hf Hf O O O O O Hf O O O O O O Hf O O O Hf O O Hf Hf O Hf O O Hf O Hf Hf O Hf O O O O O O Hf Hf O Y Y Y O O La O O O O O Y O La O Y Y O O", "tags": "11011111001111111000010010000111011000100000100000101010101000101110011111122212122121211121221121222221222111211212211212111112221221221112221111111111111111111111", "positions_angstrom": [[0.445, 0.926, 11.453], [5.747, 6.927, 14.217], [5.498, 1.942, 7.734], [7.176, 9.802, 11.448], [1.859, 0.041, 11.1], [3.207, 7.409, 12.699], [1.925, 6.142, 9.218], [7.251, 8.068, 16.898], [8.62, 5.064, 6.634], [3.021, 6.167, 7.94], [3.864, 1.097, 12.497], [7.589, 2.957, 12.934], [5.944, 8.92, 10.865], [8.362, 9.817, 12.583], [4.777, 5.31, 12.318], [7.383, 1.897, 14.162], [7.446, 5.595, 12.726], [2.45, 4.68, 5.731], [6.457, 4.384, 7.963], [3.416, 8.642, 6.195], [3.221, 0.674, 7.374], [8.462, 5.8, 9.078], [1.993, 8.897, 6.991], [6.089, 3.212, 6.912], [6.456, 0.523, 18.02], [8.752, 9.887, 7.256], [2.376, 6.126, 6.425], [6.188, 8.374, 7.746], [5.011, 3.895, 5.908], [3.773, 1.471, 9.836], [3.265, 5.912, 12.073], [3.497, 0.442, 11.083], [9.232, 0.253, 5.957], [9.664, 5.454, 10.135], [8.468, 4.294, 12.612], [0.744, 7.982, 7.518], [3.233, 3.182, 7.727], [9.786, 8.64, 7.429], [1.147, 7.605, 9.062], [7.53, 5.58, 7.75], [8.826, 3.444, 6.535], [0.48, 1.343, 7.574], [0.002, 1.269, 6.014], [3.533, 9.895, 5.165], [0.639, 5.114, 9.366], [3.462, 3.5, 6.127], [7.404, 2.807, 6.064], [4.726, 8.61, 7.128], [8.807, 0.345, 8.575], [3.287, 2.171, 5.22], [9.598, 4.374, 13.772], [3.953, 1.818, 8.276], [0.711, 1.872, 12.684], [2.821, 0.724, 5.768], [2.14, 4.987, 12.692], [9.991, 2.781, 5.608], [8.64, 8.413, 13.293], [9.069, 2.975, 8.077], [5.99, 6.333, 12.718], [6.768, 6.92, 7.328], [9.789, 1.638, 8.634], [0.836, 6.633, 6.587], [1.163, 9.151, 15.167], [7.237, 9.408, 7.082], [4.476, 9.65, 10.925], [10.422, 1.697, 10.119], [9.12, 4.243, 11.114], [3.229, 7.18, 5.514], [1.272, 0.677, 5.254], [9.955, 6.689, 11.108], [2.443, 10.023, 14.61], [6.201, 8.597, 9.317], [3.141, 5.851, 15.832], [1.104, 4.384, 18.606], [8.721, 2.19, 20.174], [10.003, 5.616, 23.786], [1.946, 5.622, 23.825], [7.514, 3.874, 22.017], [4.035, 0.889, 14.444], [0.798, 0.367, 23.406], [9.981, 7.192, 18.36], [10.04, 3.866, 21.829], [1.947, 9.116, 23.825], [3.645, 5.519, 20.224], [4.748, 5.628, 23.767], [10.107, 0.508, 19.704], [3.378, 9.121, 22.291], [2.22, 2.564, 18.609], [9.079, 4.256, 15.889], [3.604, 9.243, 20.151], [4.749, 2.128, 23.769], [1.697, 8.548, 16.612], [10.04, 7.368, 21.829], [4.789, 7.373, 21.809], [1.03, 9.582, 19.675], [4.981, 9.699, 15.334], [8.631, 5.624, 22.313], [3.733, 3.769, 18.011], [8.631, 2.124, 22.313], [0.798, 7.369, 23.408], [7.516, 7.376, 22.018], [6.039, 0.376, 23.401], [4.748, 9.126, 23.765], [2.502, 9.443, 18.259], [0.8, 3.868, 23.408], [2.26, 0.368, 22.007], [4.788, 3.871, 21.812], [6.005, 8.86, 19.367], [8.986, 3.585, 17.907], [5.939, 5.992, 19.25], [6.041, 3.875, 23.4], [7.887, 0.45, 13.637], [8.948, 5.616, 20.207], [7.188, 5.626, 23.83], [6.255, 3.636, 17.856], [2.263, 3.871, 22.01], [10.003, 9.124, 23.785], [5.742, 9.343, 17.154], [6.077, 2.202, 19.957], [1.95, 2.118, 23.825], [4.199, 8.078, 17.611], [6.041, 7.376, 23.398], [0.443, 3.247, 15.896], [8.305, 2.247, 15.474], [4.384, 7.313, 19.579], [9.96, 3.929, 19.659], [4.011, 0.229, 18.004], [3.38, 2.121, 22.293], [7.191, 2.127, 23.835], [7.512, 0.378, 22.019], [5.046, 4.059, 19.529], [7.188, 9.127, 23.831], [3.379, 5.623, 22.293], [5.081, 0.399, 19.708], [2.26, 7.371, 22.006], [8.63, 9.127, 22.312], [9.036, 9.043, 20.177], [3.514, 2.045, 20.082], [10.305, 9.944, 15.232], [4.787, 0.374, 21.812], [10.008, 2.118, 23.782], [10.039, 0.364, 21.826], [0.351, 7.728, 19.945], [7.481, 2.176, 18.459], [3.203, 2.552, 15.038], [1.372, 3.472, 13.925], [8.018, 7.119, 15.043], [3.662, 7.727, 14.837], [2.145, 7.357, 18.987], [9.064, 0.745, 18.057], [0.809, 8.057, 12.063], [0.718, 2.21, 19.934], [5.833, 1.931, 14.644], [1.148, 7.793, 14.306], [9.843, 10.224, 11.843], [1.433, 0.846, 17.766], [10.192, 1.236, 16.308], [7.286, 5.055, 15.569], [4.962, 4.219, 15.922], [9.838, 6.07, 15.975], [7.769, 7.367, 19.033], [1.284, 6.204, 17.092], [5.952, 7.515, 11.628], [2.878, 6.154, 10.497]]}, "structure_after_r2SCAN": {"cell_angstrom": [10.5, 10.5, 29.0], "elements": "Si O O O O O Si O O O O O Si Si O Si O O O Si O O O Si O Si Si Si O O Si Si O Si Si Si O O O Si Si O Si O O Si O O O O O Si O Si O O O O Si O Si O Si O O O O O O O O O O O O O O O Hf Hf O O O O O Hf Hf Hf Hf O O O O O O O Hf O Hf Hf O Hf O Hf Hf O O O O O Hf O O O O O O Hf O O O Hf O O Hf Hf O Hf O O Hf O Hf Hf O Hf O O O O O O Hf Hf O Y Y Y O O La O O O O O Y O La O Y Y O O", "tags": "11011111001111111000010010000111011000100000100000101010101000101110011111122212122121211121221121222221222111211212211212111112221221221112221111111111111111111111", "positions_angstrom": [[0.404, 1.071, 11.482], [5.686, 7.194, 14.186], [5.498, 1.942, 7.734], [7.111, 9.999, 11.404], [1.814, 0.17, 11.15], [3.152, 7.638, 12.611], [1.946, 6.173, 9.223], [7.083, 8.497, 16.848], [8.62, 5.064, 6.634], [3.021, 6.167, 7.94], [3.835, 1.328, 12.443], [7.501, 3.18, 12.837], [5.902, 9.079, 10.832], [8.272, 10.043, 12.567], [4.722, 5.497, 12.41], [7.288, 2.17, 14.09], [7.394, 5.795, 12.641], [2.45, 4.68, 5.731], [6.457, 4.384, 7.963], [3.416, 8.642, 6.195], [3.221, 0.674, 7.374], [8.471, 5.854, 9.047], [1.993, 8.897, 6.991], [6.089, 3.212, 6.912], [6.293, 1.005, 17.911], [8.752, 9.887, 7.256], [2.376, 6.126, 6.425], [6.188, 8.374, 7.746], [5.011, 3.895, 5.908], [3.72, 1.56, 9.83], [3.229, 6.11, 12.082], [3.45, 0.57, 11.093], [9.232, 0.253, 5.957], [9.668, 5.547, 10.109], [8.406, 4.498, 12.55], [0.744, 7.982, 7.518], [3.233, 3.182, 7.727], [9.786, 8.64, 7.429], [1.168, 7.637, 9.064], [7.53, 5.58, 7.75], [8.826, 3.444, 6.535], [0.48, 1.343, 7.574], [0.002, 1.269, 6.014], [3.533, 9.895, 5.165], [0.649, 5.168, 9.388], [3.462, 3.5, 6.127], [7.404, 2.807, 6.064], [4.726, 8.61, 7.128], [8.807, 0.345, 8.575], [3.287, 2.171, 5.22], [9.53, 4.583, 13.714], [3.953, 1.818, 8.276], [0.65, 2.053, 12.689], [2.821, 0.724, 5.768], [2.07, 5.241, 12.715], [9.991, 2.781, 5.608], [8.502, 8.638, 13.28], [9.069, 2.975, 8.077], [5.954, 6.54, 12.717], [6.768, 6.92, 7.328], [9.789, 1.638, 8.634], [0.836, 6.633, 6.587], [1.074, 9.506, 15.034], [7.237, 9.408, 7.082], [4.429, 9.787, 10.922], [10.412, 1.78, 10.111], [9.108, 4.363, 11.09], [3.229, 7.18, 5.514], [1.272, 0.677, 5.254], [9.914, 6.818, 11.046], [2.373, 10.356, 14.508], [6.165, 8.686, 9.303], [3.058, 6.283, 15.742], [0.905, 4.917, 18.482], [8.535, 2.69, 20.05], [9.81, 6.14, 23.643], [1.753, 6.145, 23.682], [7.321, 4.397, 21.874], [3.955, 1.225, 14.385], [0.605, 0.89, 23.263], [9.776, 7.732, 18.185], [9.847, 4.389, 21.685], [1.754, 9.639, 23.682], [3.436, 6.013, 20.084], [4.554, 6.151, 23.624], [9.914, 0.983, 19.582], [3.185, 9.644, 22.147], [1.986, 3.069, 18.382], [8.997, 4.608, 15.801], [3.409, 9.763, 20.01], [4.556, 2.651, 23.625], [1.526, 8.977, 16.523], [9.847, 7.891, 21.686], [4.596, 7.896, 21.665], [0.823, 10.061, 19.527], [4.912, 10.047, 15.213], [8.438, 6.147, 22.17], [3.524, 4.266, 17.846], [8.437, 2.647, 22.17], [0.605, 7.892, 23.264], [7.323, 7.899, 21.874], [5.846, 0.899, 23.257], [4.554, 9.648, 23.621], [2.321, 9.925, 18.134], [0.606, 4.391, 23.264], [2.067, 0.891, 21.864], [4.595, 4.394, 21.669], [5.804, 9.354, 19.254], [8.782, 4.078, 17.813], [5.738, 6.482, 19.136], [5.847, 4.398, 23.257], [7.789, 0.706, 13.595], [8.799, 6.153, 20.069], [6.994, 6.149, 23.687], [6.052, 4.116, 17.742], [2.069, 4.394, 21.867], [9.81, 9.647, 23.642], [5.59, 9.796, 17.077], [5.886, 2.701, 19.84], [1.756, 2.64, 23.682], [4.028, 8.541, 17.484], [5.847, 7.899, 23.254], [0.368, 3.551, 15.914], [8.205, 2.587, 15.382], [4.19, 7.801, 19.446], [9.78, 4.429, 19.528], [3.866, 0.673, 17.833], [3.186, 2.644, 22.15], [6.997, 2.65, 23.692], [7.319, 0.9, 21.875], [4.815, 4.533, 19.387], [6.994, 9.65, 23.688], [3.185, 6.146, 22.15], [4.883, 0.913, 19.562], [2.066, 7.894, 21.862], [8.437, 9.65, 22.168], [8.832, 9.563, 20.049], [3.31, 2.575, 19.889], [10.202, 10.281, 15.03], [4.594, 0.897, 21.668], [9.814, 2.641, 23.638], [9.845, 0.887, 21.683], [0.145, 8.2, 19.782], [7.293, 2.665, 18.345], [3.109, 2.896, 14.954], [1.252, 3.715, 13.886], [7.909, 7.491, 15.078], [3.607, 8.109, 14.734], [1.955, 7.842, 18.875], [8.895, 1.233, 17.931], [0.74, 8.215, 11.989], [0.528, 2.704, 19.731], [5.748, 2.233, 14.579], [1.111, 8.114, 14.229], [9.777, 10.399, 11.858], [1.297, 1.266, 17.612], [10.05, 1.532, 16.172], [7.221, 5.396, 15.482], [4.809, 4.636, 15.781], [9.761, 6.418, 15.854], [7.573, 7.858, 18.956], [1.179, 6.672, 16.968], [5.898, 7.681, 11.598], [2.924, 6.207, 10.478]]}, "run_times": ["melt and quench of 2 cells with the learned potential PET-MAD, 64 runs (164 atoms): 2,254 to 5,238 s each on 4 vCPUs (AMD EPYC, Intel Xeon).", "r²SCAN relaxation, 128 runs (164 atoms): 128 to 759 s each on 16 vCPUs (AMD EPYC, Intel Xeon).", "HSE06 single point, 4 runs (164 atoms): 476 to 512 s each on 16 vCPUs (AMD EPYC)."]}